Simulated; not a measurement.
{"formula": "Na3Ce2AcS6", "space_group": "C2/m", "property": "Bader charges", "method": {"name": "r²SCAN+rVV10, with Bader's analysis of the density", "program": "our DFT code", "known_error": "In our tests on over 100 crystals, our DFT code's and VASP's mean charges of an element differed by 0.01 e in the median, and by about 0.3 e at most, in perchlorates, where our DFT code's match a calculation with all the electrons."}, "notes": ["A Bader charge is not an oxidation state: in a salt it's usually smaller, and in an alloy it also counts how the atoms share the space.", "Our own script averages the atoms' charges, and gives any maximum of the density on a bond between two like atoms of a non-metal or metalloid to those atoms.", "The values leave out spin–orbit coupling.", "The remaining notes are on the crystal's structure and ground state.", "r²SCAN leaves the 4f electron of trivalent Ce at the Fermi level, which can make an insulator a metal. A partly filled 4f shell has several states in r²SCAN, and a calculation can end in one that is up to 0.1 eV per atom above the lowest.", "r²SCAN+rVV10 can choose the wrong magnetic order, or give one to a crystal that really has none."], "caution": "The crystal's structure or ground state is in some doubt; see the notes after the results.", "values": {"mean_charges_e": {"Na": 0.87, "Ce": 1.87, "Ac": 2.04, "S": -1.4}, "mean_basin_volumes_Å3": {"Na": 9.7, "Ce": 20.4, "Ac": 24.4, "S": 34.9}}, "structure": {"cell": {"a": 7.305, "b": 12.659, "c": 7.005, "beta": 110.35}, "sites": [["Na", "2a", 0, 0, 0], ["Na", "4g", 0, 0.332, 0], ["Ce", "4h", 0, 0.1666, 0.5], ["Ac", "2d", 0, 0.5, 0.5], ["S", "4i", 0.2368, 0, 0.7417], ["S", "8j", 0.2485, 0.1719, 0.2611]], "relaxed_in": "r²SCAN+rVV10", "starting_structure": "a calculated one from the Alexandria database"}, "ground_state": {"method": "r²SCAN+rVV10", "program": "our DFT code", "energy_above_hull_meV_per_atom": 6, "magnetic_order": "antiferromagnetic", "kind_of_order_is_decided_in_this_method": false}, "notes_on_the_results": {"notes": ["The remaining notes are on the crystal's structure and ground state.", "The magnetic order is undecided, since the lowest states are too close to rank with confidence.", "The gap depends on the order: in r²SCAN+rVV10 and on the same k-points, another state, with a net moment of 2.0 μB per formula unit, has a gap that is 0.11 eV narrower.", "Beside the open 4f shell of trivalent Ce, the gap in r²SCAN+rVV10 usually opens at the 4f levels, and one of this size was typically a third of HSE06's in our tests."]}, "run_times": {"this_property": ["Our DFT code, r²SCAN+rVV10 single point with Bader charges (12 atoms, 135 k-points, spin-polarised): 3.1 min on 16 vCPUs (Intel Xeon)."]}}